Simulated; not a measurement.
{"formula": "C9H10AsNO4", "space_group": "P-1", "property": "band gap", "method": {"name": "HSE06, without phonons or spin–orbit coupling, but for the values that name the coupling", "program": "dft", "known_error": ""}, "notes": ["Coordinates of k are in the reciprocal axes of the conventional cell."], "values": {"band_gap_eV": 3.97, "gap_type": "indirect, but nearly direct", "valence_top_at": "zone-boundary point k = (−0.5, 0.5, 0.5)", "conduction_bottom_at": "zone-boundary point k = (0, 0.5, −0.5)", "least_direct_gap_eV": 3.99, "least_direct_gap_at": "zone-boundary point k = (0, 0.5, −0.5)", "band_gap_with_spin_orbit_eV": 3.97}, "structure": {"cell": {"a": 7.976, "b": 8.021, "c": 8.256, "alpha": 96.97, "beta": 100.37, "gamma": 108.9}, "sites": [["C", "2i", 0.0108, 0.1678, 0.3573], ["C", "2i", 0.0293, 0.0011, 0.744], ["C", "2i", 0.0971, 0.8239, 0.0742], ["C", "2i", 0.1166, 0.794, 0.5648], ["C", "2i", 0.2029, 0.1302, 0.7648], ["C", "2i", 0.2727, 0.8397, 0.0318], ["C", "2i", 0.2878, 0.9235, 0.586], ["C", "2i", 0.2926, 0.709, 0.93], ["C", "2i", 0.3289, 0.0908, 0.6853], ["H", "2i", 0.0823, 0.6643, 0.4857], ["H", "2i", 0.1355, 0.4615, 0.1611], ["H", "2i", 0.1797, 0.585, 0.8735], ["H", "2i", 0.2323, 0.0685, 0.2255], ["H", "2i", 0.2359, 0.2615, 0.8391], ["H", "2i", 0.3866, 0.8916, 0.5259], ["H", "2i", 0.3871, 0.9629, 0.0894], ["H", "2i", 0.4122, 0.5676, 0.6213], ["H", "2i", 0.423, 0.7218, 0.9011], ["H", "2i", 0.461, 0.1948, 0.7016], ["As", "2i", 0.2345, 0.3604, 0.3872], ["O", "2i", 0.0457, 0.3064, 0.9849], ["O", "2i", 0.1993, 0.5231, 0.2788], ["O", "2i", 0.2856, 0.4698, 0.5905], ["O", "2i", 0.3956, 0.2912, 0.3336], ["N", "2i", 0.107, 0.9682, 0.1857]], "relaxed_in": "r²SCAN+rVV10", "starting_structure": "a measured one from the Crystallography Open Database"}, "ground_state": {"method": "r²SCAN+rVV10", "program": "dft", "energy_above_hull_meV_per_atom": 225, "band_gap_eV": 3.21, "magnetic_order": "none"}, "notes_on_the_results": {"notes": ["Spin–orbit coupling doesn't change the gap in r²SCAN on this structure, and so is taken not to change HSE06's.", "The remaining notes are on the crystal's structure and ground state.", "Its volume ends 8% smaller than in the measured structure from which it began. The calculation leaves out thermal and zero-point expansion."]}, "run_times": {"this_property": ["HSE06 single point with band energies (50 atoms, 18 k-points, bands at 6 k-points): 43 s on 16 vCPUs (Intel Xeon).", "r²SCAN single point, 2 runs (50 atoms): 8 s (3×3×3 k-mesh) and 14 s (96 k-points) on 16 vCPUs (AMD EPYC).", "r²SCAN single point with band energies, 3 runs (50 atoms, 3×3×3 k-mesh): from 14 s (bands at 15 k-points) to 24 s (bands at 47 k-points) on 16 vCPUs, summing to 54 s.", "r²SCAN+SOC single point with band energies (50 atoms, 3×3×3 k-mesh, with a search for the band edges over many further k-points): 14 s on 16 vCPUs (AMD EPYC).", "Together these used 35 vCPU-minutes.", "Of these, the runs added for a study of the band edges with spin–orbit coupling (methods run: r²SCAN, r²SCAN+SOC) used 24 vCPU-minutes.", "A calculation may also rest on runs that weren't added for it."]}}